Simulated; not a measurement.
{"formula": "Cs3As2F9", "space_group": "P-3m1", "property": "band gap", "method": {"name": "HSE06, without phonons or spin–orbit coupling, but for the values that name the coupling", "program": "dft"}, "values": {"band_gap_eV": 4.8, "gap_type": "indirect", "valence_top_at": "Γ", "conduction_bottom_at": "A", "least_direct_gap_eV": 4.89, "least_direct_gap_at": "A", "band_gap_with_spin_orbit_eV": 4.71}, "structure": {"cell": {"a": 6.69, "c": 7.683}, "sites": [["Cs", "1a", 0, 0, 0], ["Cs", "2d", "1/3", "2/3", 0.3247], ["As", "2d", "1/3", "2/3", 0.8372], ["F", "3e", 0.5, 0, 0], ["F", "6i", 0.2045, 0.7955, 0.6949]], "relaxed_in": "r²SCAN", "starting_structure": "a calculated one from the Alexandria database"}, "ground_state": {"method": "r²SCAN", "program": "dft", "energy_above_hull_meV_per_atom": 38, "band_gap_eV": 3.93, "magnetic_order": "none"}, "notes_on_the_results": {"notes": ["The gap with spin–orbit coupling is HSE06's, less the 0.09 eV that the coupling takes from the gap in r²SCAN on this structure."], "on_the_method": {"known_error": "In our tests on ten ionic halides to which it gave 4 to 6 eV, HSE06 was 1.1 to 2.6 eV narrower than the measured band gap."}}, "run_times": {"this_property": ["HSE06 single point (14 atoms, 18 k-points): 6 s on 16 vCPUs (AMD EPYC).", "r²SCAN+SOC single point with band energies (14 atoms, 36 k-points, with a search for the band edges over many further k-points): 11 s on 16 vCPUs (AMD EPYC).", "Together these used 4.5 vCPU-minutes.", "Of these, the runs added for a study of the band edges with spin–orbit coupling (methods run: r²SCAN+SOC) used 2.9 vCPU-minutes.", "A calculation may also rest on runs that weren't added for it."]}}